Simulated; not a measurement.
{"formula": "Li2S", "space_group": "Fm-3m", "property": "relaxed structure and ground state", "method": {"name": "B3LYP", "program": "dft", "in_general": "The crystal is relaxed with density functional theory in a plane-wave PAW code, using B3LYP, a hybrid functional that was fitted to molecules, with a fifth of exact exchange, with spin. DFT starts from a learned potential's guess (PET-MAD or PET-OMat) where that lies near the starting structure, and from the starting structure too where the guess goes far. A few collinear magnetic orders are tried wherever a moment survives, and the relaxation keeps the starting symmetry unless such an order lowers it. All this is at 0 K, for perfectly ordered crystals, without zero-point energy, spin–orbit coupling, a Hubbard U or long-range dispersion forces. Here r²SCAN relaxes each crystal first and searches its magnetic orders. B3LYP then relaxes it again on a coarser k-mesh, and its energy is corrected to the usual mesh by the change that r²SCAN shows between the two. In HSE06, where we tested it, that leaves an error of about 2 meV per atom in an insulator, and up to 20 in a metal. Where both functionals give a crystal no moments and a gap of over 0.15 eV, and r²SCAN shows that the coarser mesh displaces its structure, that is corrected in the same way."}, "values": {"volume_Å3_per_atom": 15.61, "density_g_per_cm3": 1.63, "formation_energy_eV_per_atom": -1.599, "band_gap_eV": 4.94, "least_direct_gap_eV": 5.82, "magnetic_order": "none"}, "structure": {"cell": {"a": 5.721}, "sites": [["Li", "8c", 0.25, 0.25, 0.25], ["S", "4a", 0, 0, 0]], "relaxed_in": "B3LYP", "starting_structure": "a measured one from the Crystallography Open Database", "before_relaxation": {"space_group": "Fm-3m", "cell": {"a": 5.723}, "sites": [["Li", "8c", 0.25, 0.25, 0.25], ["S", "4a", 0, 0, 0]]}}, "measured": ["Measured at an unlisted temperature: a = 5.723 Å (Solid State Ionics, Proc. Symp. A2 Int. Conf. Adv. Mater. 1991, 325, 1992; COD 1539542). The relaxed volume is 0.1% smaller."], "notes_on_the_results": {"notes": ["Relaxed Li₂S: space group Fm-3m, 3 atoms in the primitive cell, 15.61 Å³ per atom, 1.63 g/cm³", "Neighbours: Li has 4 S at 2.48 Å [LiS₄ tetrahedron]. S has 8 Li at 2.48 Å [SLi₈ cube]. The shortest Li–Li distance is 2.86 Å.", "Formation energy: −1.599 eV per atom, from bcc Li (space group Im-3m) and orthorhombic S₈ (space group Fddd).", "Magnetism: no moments.", "r²SCAN had relaxed the crystal to 15.35 Å³ per atom.", "Band gap (B3LYP): 4.94 eV, indirect, from Γ to X. The least direct gap is 5.82 eV, at Γ. On this structure r²SCAN's gap is 3.88 eV, and its least direct gap is 4.87 eV."]}, "run_times": {"this_calculation": ["r²SCAN single point, 4 runs (3 atoms): from 3 s to 6 s (both of those: 9×9×9 k-mesh) on 4 vCPUs (Intel Xeon), summing to 16 s.", "r²SCAN relaxation (3 atoms, 6×6×6 k-mesh, 4 steps): 3 s on 4 vCPUs (Intel Xeon).", "B3LYP relaxation (3 atoms, 4×4×4 k-mesh, 5 steps): 6 s on 16 vCPUs (AMD EPYC).", "r²SCAN single point with band energies, 2 runs (3 atoms, 6×6×6 k-mesh): 3 s (bands at 52 k-points) and 4 s (bands at 5 k-points) on 4 vCPUs (Intel Xeon).", "B3LYP single point with band energies (3 atoms, 5×5×5 k-mesh, bands at 1 k-point): 4 s on 16 vCPUs (AMD EPYC).", "Together these used 4.4 vCPU-minutes."]}}